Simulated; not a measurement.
{"formula": "Sr2Rh3AgSn4", "space_group": "P-4m2", "property": "plasma frequency and Fermi velocity", "method": {"name": "r²SCAN", "program": "The DFT code and BoltzTraP2 26.3.1", "known_error": "In our tests on 28 metals, its plasma frequencies missed the measured ones by 13% in the median and were mostly too high, most of all in the magnets Fe and FeSn, at 1.7 and 2.6 times the measured."}, "notes": ["BoltzTraP2 interpolated the bands from 594 irreducible k-points. The sums over the Fermi surface are at 300 K, without spin–orbit coupling. The plasma frequency is Drude's, unscreened. All electrons are taken to have one mean free path λ, which isn't calculated. Correlations that make electrons heavier are left out."], "structure": {"cell": {"a": 4.658, "c": 10.579}, "sites": [["Sr", "2g", 0, 0.5, 0.2473], ["Rh", "1a", 0, 0, 0], ["Rh", "2g", 0, 0.5, 0.6229], ["Ag", "1b", 0.5, 0.5, 0], ["Sn", "1c", 0.5, 0.5, 0.5], ["Sn", "1d", 0, 0, 0.5], ["Sn", "2g", 0, 0.5, 0.8696]], "relaxed_in": "r²SCAN", "starting_structure": "a calculated one from the Alexandria database"}, "values": {"plasma_frequency_eV": 4.05, "rms_fermi_velocity_1e5_m_per_s": 4.94, "resistivity_times_mean_free_path_1e-16_ohm_m2": 15.4, "lowest_plasma_frequency_eV": 2.72, "highest_plasma_frequency_eV": 4.57, "resistivity_times_mean_free_path_along_best_axis_1e-16_ohm_m2": 12.0, "resistivity_times_mean_free_path_along_worst_axis_1e-16_ohm_m2": 35.2}, "ground_state": {"method": "r²SCAN", "program": "dft", "energy_above_hull_meV_per_atom": 52, "magnetic_order": "none"}, "notes_on_the_results": {"notes": ["The plasma frequency is 4.57 eV in the ab plane and 2.72 along c, with a root mean square of 4.05. On their own k-mesh, these sums have 0.59 states per eV and atom at the Fermi level.", "The resistivity times λ is 12.0 × 10⁻¹⁶ Ω m² in the ab plane and 35.2 along c, with a harmonic mean of 15.4."]}, "run_times": {"this_property": ["r²SCAN single point with band energies (10 atoms, 196 k-points, bands at 40 k-points): 33 s on 4 vCPUs (AMD EPYC).", "r²SCAN single point with band energies, 6 runs (10 atoms, 196 k-points): from 14 s (bands at 228 k-points) to 44 s (bands at 320 k-points) on 16 vCPUs (AMD EPYC), summing to 3.0 min.", "BoltzTraP2, band interpolation and Boltzmann transport, 4 runs (10 atoms, 8 bands): from 6 s (40 irreducible k-points) to 8 s (594 irreducible k-points) on 4 vCPUs (Intel Xeon), summing to 28 s.", "Together these used 52 vCPU-minutes."]}}